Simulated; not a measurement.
{"formula": "Rh4Pd2Sn2B", "space_group": "I4/mmm", "property": "Mössbauer parameters", "of": {"nucleus": "119Sn"}, "method": {"name": "r²SCAN", "program": "dft", "known_error": "In our tests its isomer shifts missed 27 measured ones by 0.12 mm/s on average, and its splittings were typically a quarter off, and too large for tin(II)."}, "notes": ["The parameters are for atoms at rest. Velocities are for the γ ray of 23.87 keV. The splitting has the sign of eQVzz, for the excited level's tabulated quadrupole moment Q of −132 mb (Stone, IAEA, INDC(NDS)-0833, 2021).", "The isomer shift is against CaSnO₃ or SnO₂, from the density at the nucleus by a straight line that is fitted to the measured shifts of 27 sites. How well it ranks similar crystals hasn't been tested.", "Spin–orbit coupling is left out, which can move the gradients at and beside Sn. In our tests it moved some heavy elements' by next to nothing, and Bi's in Bi₂Se₃ by over half."], "values": {"sites": {"Sn": {"isomer_shift_mm_per_s": 1.51, "quadrupole_splitting_mm_per_s": 0.27, "Vzz_1e21_V_per_m2": -3.25, "asymmetry": 0, "Vzz_axis": "along c"}}}, "structure": {"cell": {"a": 5.74, "c": 7.977}, "sites": [["Rh", "8h", 0.2522, 0.2522, 0], ["Pd", "4e", 0, 0, 0.2607], ["Sn", "4d", 0, 0.5, 0.25], ["B", "2a", 0, 0, 0]], "relaxed_in": "r²SCAN", "starting_structure": "a calculated one from the Alexandria database"}, "ground_state": {"method": "r²SCAN", "program": "dft", "energy_above_hull_meV_per_atom": 37, "magnetic_order": "none"}, "notes_on_the_results": {"notes": ["By Löwdin's projections, Sn's valence shell holds 1.37 s and 2.51 p electrons, of which the p orbital along the axis of Vzz holds 0.84 electrons, and the two across it 0.83 each on average. These counts move charge from anions to cations, so they compare only between sites with like neighbours, and to about 0.03 electron. In our tests an imbalance of under 0.2 electron followed the gradient poorly. In a few test crystals an s electron was worth about +3.6 mm/s of shift, and a p electron −0.4."]}, "run_times": {"this_property": ["r²SCAN single point with electric field gradients (9 atoms, 15×15×15 k-mesh): 19 s on 16 vCPUs (AMD EPYC).", "r²SCAN single point with electric field gradients (9 atoms, 11×11×11 k-mesh): 27 s on 4 vCPUs (AMD EPYC).", "r²SCAN single point (9 atoms, 9×9×9 k-mesh): 27 s on 4 vCPUs (AMD EPYC).", "Together these used 8.7 vCPU-minutes."]}}